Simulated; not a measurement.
{"formula": "Sr2Pt2Sn", "space_group": "Immm", "property": "Mössbauer parameters", "of": {"nucleus": "119Sn"}, "method": {"name": "r²SCAN", "program": "dft", "known_error": "In our tests its isomer shifts missed 27 measured ones by 0.12 mm/s on average, and its splittings were typically a quarter off, and too large for tin(II)."}, "notes": ["The parameters are for atoms at rest. Velocities are for the γ ray of 23.87 keV. The splitting has the sign of eQVzz, for the excited level's tabulated quadrupole moment Q of −132 mb (Stone, IAEA, INDC(NDS)-0833, 2021).", "The isomer shift is against CaSnO₃ or SnO₂, from the density at the nucleus by a straight line that is fitted to the measured shifts of 27 sites. How well it ranks similar crystals hasn't been tested.", "Spin–orbit coupling is left out, which can move the gradients at and beside Pt and Sn. In our tests it moved some heavy elements' by next to nothing, and Bi's in Bi₂Se₃ by over half."], "structure": {"cell": {"a": 4.517, "b": 5.854, "c": 9.493}, "sites": [["Sr", "4i", 0, 0, 0.3005], ["Pt", "4g", 0, 0.2667, 0], ["Sn", "2b", 0, 0.5, 0.5]], "relaxed_in": "r²SCAN", "starting_structure": "a calculated one from the Alexandria database"}, "values": {"sites": {"Sn": {"isomer_shift_mm_per_s": 1.71, "quadrupole_splitting_mm_per_s": -0.3, "Vzz_1e21_V_per_m2": 3.67, "asymmetry": 0.06, "Vzz_axis": "along b"}}}, "ground_state": {"method": "r²SCAN", "program": "dft", "energy_above_hull_meV_per_atom": 31, "magnetic_order": "none"}, "notes_on_the_results": {"notes": ["At Sn, a coarser mesh of k-points changes the quadrupole splitting by 0.05 mm/s.", "By Löwdin's projections, Sn's valence shell holds 1.32 s and 2.94 p electrons, of which the p orbital along the axis of Vzz holds 0.92 electrons, and the two across it 1.01 each on average. These counts move charge from anions to cations, so they compare only between sites with like neighbours, and to about 0.03 electron. In our tests an imbalance of under 0.2 electron followed the gradient poorly. In a few test crystals an s electron was worth about +3.6 mm/s of shift, and a p electron −0.4.", "The remaining notes are on the crystal's structure and ground state.", "The crystal lies 31 meV per atom above another structure of this formula, one from OQMD in space group C2/c."]}, "run_times": {"this_property": ["r²SCAN single point with electric field gradients (5 atoms, 3,645 k-points): 29 s on 16 vCPUs (AMD EPYC).", "r²SCAN single point with electric field gradients (5 atoms, 1,568 k-points): 47 s on 4 vCPUs (Intel Xeon).", "r²SCAN single point (5 atoms, 784 k-points): 19 s on 4 vCPUs (Intel Xeon).", "Together these used 12 vCPU-minutes."]}}